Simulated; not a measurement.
{"formula": "YMg2Ti3S8", "space_group": "R-3m", "property": "magnetic ground state among collinear orders", "method": {"name": "r²SCAN", "program": "dft", "known_error": "On insulators without a U in our tests, it told rightly whether a magnet has a net moment or is an antiferromagnet in 124 of 135, missed measured ordered moments by 0.4 μB on average, and gave an order to 9 of 22 that really have none. Its competing phases and elements may have used any of our builds. Put on one zero, their energies agreed within 0.13 meV per atom in nine of ten, but about one magnetic run in fifty ended in another state."}, "notes": ["The moments are spins alone, and a site's is that within a sphere whose radius is about 0.4 of its atom's shortest bond."], "caution": "Some of these results are doubtful; see the notes after them.", "structure": {"cell": {"a": 7.385, "c": 18.716}, "sites": [["Y", "3a", 0, 0, 0], ["Mg", "6c", 0, 0, 0.3719], ["Ti", "9d", 0.5, 0, 0.5], ["S", "6c", 0, 0, 0.2402], ["S", "18h", 0.1604, 0.8396, 0.0931]], "relaxed_in": "r²SCAN", "starting_structure": "a calculated one from the Materials Project"}, "values": {"magnetic_order": "antiferromagnetic", "kind_of_order_is_decided_in_this_method": true, "net_moment_μB_per_formula_unit": 0.0, "site_moments_μB": {"Ti": [0.8, -0.8]}, "list_of_orders": [{"order": "the ground state's order (spins opposed in none of the Ti–Ti pairs at 3.69 Å and all at 6.59 Å)", "energy_meV_per_magnetic_atom": -2.3}, {"order": "parallel spins", "energy_meV_per_magnetic_atom": 0}, {"order": "spins opposed in 1/3 of the Ti–Ti pairs at 3.69 Å and 2/3 at 6.59 Å", "energy_meV_per_magnetic_atom": 5.7}, {"order": "spins opposed in 1/3 of the Ti–Ti pairs at 3.69 Å and 5/6 at 6.59 Å", "energy_meV_per_magnetic_atom": 6.5}]}, "ground_state": {"method": "r²SCAN", "program": "dft", "energy_above_hull_meV_per_atom": 71}, "notes_on_the_results": {"notes": ["By their coarse meshes of k-points, the list's energies can be several meV off.", "Spins are parallel out to 6.40 Å, and opposed in all of the Ti–Ti pairs at 6.59 Å and in none at 7.38 Å. The spins form alternating (001) layers, 6.2 Å apart.", "This is the lowest state found from ten collinear starts. The list's distances and energies, per Ti, are from rougher runs with fewer k-points, on the structure relaxed from parallel spins. With the full k-points, and relaxed only where that promised a gain, this state lies 2.2 meV per Ti below parallel spins. Relaxing this order promised next to no gain, so its structure is the one to which the parallel start relaxed. The list leaves out further states, from +6.8 up.", "Calculated moments can open a gap as narrow as this crystal's in one that is really a metal, as r²SCAN's do in TaSe₂, though a real gap may also be wider."]}}